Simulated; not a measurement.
{"formula": "InTi2Cl8", "space_group": "C2/m", "property": "band gap", "method": {"name": "HSE06, without phonons or spin–orbit coupling", "program": "dft", "known_error": "In our tests on 44 magnetic insulators of 3d metals, HSE06 missed the measured gap, mostly an edge of absorption, by 0.7 eV on average, and was usually too wide."}, "notes": ["Whether the gap is direct is judged in the zone of the magnetic cell, which is twice as large as the crystal's primitive cell and folds its bands.", "HSE06 can hold up moments and open a false gap in a compound that is really a metal, as many with one d electron or a mixed valence are.", "HSE06 with spin–orbit coupling isn't set up here for magnets.", "Spin–orbit coupling, which is left out, may change this gap.", "The remaining notes are on the crystal's structure and ground state.", "r²SCAN+U+rVV10 can choose the wrong magnetic order, or give one to a crystal that really has none.", "A U can give moments to a compound with one d electron that really has none, as it does the metal SrVO₃, and VO₂, whose ions really pair."], "caution": "The crystal's structure or ground state is in some doubt; see the notes after the results.", "values": {"band_gap_eV": 0.3, "gap_type": "direct", "least_direct_gap_eV": 0.3, "band_gap_with_spin_orbit_eV": null, "sizes_of_the_largest_moments_within_atomic_spheres_μB": {"Ti": 0.45}}, "structure": {"cell": {"a": 12.676, "b": 6.874, "c": 7.859, "beta": 105.18}, "sites": [["In", "2a", 0, 0, 0], ["Ti", "4i", 0.2116, 0, 0.6884], ["Cl", "4i", 0.1639, 0, 0.3928], ["Cl", "4i", 0.3903, 0, 0.8089], ["Cl", "8j", 0.1317, 0.2451, 0.7933]], "relaxed_in": "r²SCAN+U+rVV10 (U = 1.4 eV on Ti)", "starting_structure": "a calculated one from the Alexandria database"}, "ground_state": {"method": "r²SCAN+U+rVV10", "program": "dft", "energy_above_hull_meV_per_atom": 181, "band_gap_eV": 0.22, "magnetic_order": "antiferromagnetic", "kind_of_order_is_decided_in_this_method": false}, "notes_on_the_results": {"notes": ["The remaining notes are on the crystal's structure and ground state.", "The magnetic order is undecided, since the lowest states are too close to rank with confidence.", "The gap depends on the order: in r²SCAN+U+rVV10 and on the same k-points, another state, with a net moment of 1.0 μB per formula unit, has no gap."]}, "run_times": {"this_property": ["HSE06 single point with band energies, 3 runs (22 atoms, 12 k-points, bands at 7 k-points, spin-polarised): 64 to 98 s each on 32 vCPUs (Intel Xeon), summing to 4.0 min.", "PBEsol+U single point, 2 runs (22 atoms, 6 k-points, spin-polarised): 16 to 17 s each on 4 vCPUs (Intel Xeon).", "PBEsol+U search for the lowest filling of the orbitals (22 atoms, 6 k-points, spin-polarised, light settings): 2.2 min on 4 vCPUs (Intel Xeon).", "Together these used 2.3 vCPU-hours."]}}